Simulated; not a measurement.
{"formula": "Ca2Rh12Si7", "space_group": "P-3", "property": "optical response and colour of a metal", "method": {"name": "r²SCAN", "program": "dft", "known_error": "In our tests on 21 metals, its reflectance near 633 nm missed the measured one by 4 percentage points in the median, but by 19 to 28 in copper, TiN and AuAl₂, and in an earlier test by 38 in VN."}, "notes": ["The spectrum is that of independent particles, without local fields or spin–orbit coupling. The free electrons' damping isn't calculated, but taken as 0.1 eV. The transitions between bands are smeared by 0.1 eV, and their lifetimes, which would smooth peaks and dips, are left out.", "A reflectance is a flat surface's at normal incidence, and the colour is that of its mirror reflection in daylight. They and ε are means over polarisations. The film is free-standing and has that mean ε, and the sunlight is AM1.5G. The sphere is far smaller than the wavelength, and a value for a range is a mean over photon energy.", "The lowest plasmon is taken as the first energy at which ε₁ rises through zero with an ε₂ under 2, or under 5 if that zero is sharp. The strongest peak of energy loss can lie far higher. Over 8 eV ε₁ often grazes zero, so the plasmon can be many eV wide, and another zero could have counted. Its energy hasn't been tested against measurement."], "caution": "The crystal's structure or ground state is in some doubt; see the notes after the results.", "structure": {"cell": {"a": 9.674, "c": 3.837}, "sites": [["Ca", "2d", "1/3", "2/3", 0.2491], ["Rh", "6g", 0.0612, 0.4417, 0.7484], ["Rh", "6g", 0.1182, 0.2597, 0.245], ["Si", "1a", 0, 0, 0], ["Si", "6g", 0.108, 0.7091, 0.7494]], "relaxed_in": "r²SCAN", "starting_structure": "a calculated one from the Alexandria database"}, "values": {"unscreened_plasma_energy_of_free_electrons_eV": 2.81, "least_unscreened_plasma_energy_over_polarisations_eV": 2.57, "polarisation_of_plasmon_and_onset": "along c", "lowest_plasmon_eV": 18.46, "interband_onset_eV": null, "reflectance_percent": {"450 nm": 51, "550 nm": 55, "633 nm": 57, "650 nm": 58}, "permittivity_at_633_nm": {"ε1": -3.2, "ε2": 20}, "interband_ε2": {"0.5 eV": 75, "0.75 eV": 44, "1 eV": 42, "1.25 eV": 34, "1.5 eV": 29, "2 eV": 20, "3 eV": 13, "5 eV": 6.6}, "plasmonic_quality_−ε1/ε2_at_633_nm": 0.15, "colour_CIELAB": {"L*": 79, "a*": 0, "b*": 4, "C*": 4}, "sunlight_absorbed_by_an_opaque_piece_percent": 41, "daylight_through_a_10_nm_film_percent": 24, "width_of_hyperbolic_range_eV": 0.0, "absorption_of_a_small_sphere_in_water_um2_per_um3": {"400 to 700 nm": 17, "700 to 1350 nm": 4.6}, "mean_interband_ε2_from_800_to_2500_nm": 41}, "ground_state": {"method": "r²SCAN", "program": "dft", "energy_above_hull_meV_per_atom": 7, "magnetic_order": "none"}, "notes_on_the_results": {"notes": ["The free electrons' plasma energy is 2.81 eV (2.6 across c and 3.2 along c). The plasmon is given for light polarised along c, where the crystal conducts best. That polarisation's ε₁ first rises through zero at 0.80 eV, but with an ε₂ of 31 that is too damped to count as a plasmon. The lowest zero that is sharp, or has little loss, is the plasmon at 18.46 eV.", "For light polarised along c, the ε₂ of the transitions between bands is already over 1 at 0.3 eV, the lowest energy that is looked at, so no onset is given. A clear window, in which it stays under 1 just above the plasmon, is looked for only where the plasmon lies under 5 eV.", "At 633 nm, depending on the polarisation, it reflects 57% across c and 59% along c, a contrast of 2 points.", "The absorption of a small sphere of it in water has no strong, clear peak between 0.5 and 5 eV, but rises to 56 μm² per μm³ by 5 eV. The sphere's plasmon needs ε₁ near −3.5 and a small ε₂.", "From 5.59 eV to 6.90 eV, ε₁ is negative for one polarisation and positive for another, and that is the widest of several such stretches. But to count as hyperbolic it has to be larger in size than ε₂ in both, and no such range is 0.05 eV wide. Within that stretch it comes nearest at 6.38 eV, where ε is 0.54 + 5.5i across c and −0.48 + 5.0i along c.", "The remaining notes are on the crystal's structure and ground state.", "The crystal lies 7 meV per atom above another structure of this formula, one built by analogy with a form of Ca₂Rh₁₂As₇, in space group P-6."]}, "run_times": {"this_property": ["r²SCAN single point with independent-particle optics (21 atoms, 275 k-points, 293 bands, k·p interpolation between the k-points): 2.3 min on 16 vCPUs (Intel Xeon)."]}}